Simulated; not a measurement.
{"formula": "Ca2SnBi", "space_group": "P4/mmm", "property": "optical response and colour of a metal", "method": {"name": "r²SCAN+rVV10", "program": "dft", "known_error": "In our tests on 21 metals, its reflectance near 633 nm missed the measured one by 4 percentage points in the median, but by 19 to 28 in copper, TiN and AuAl₂, and in an earlier test by 38 in VN."}, "notes": ["The spectrum is that of independent particles, without local fields or spin–orbit coupling. The free electrons' damping isn't calculated, but taken as 0.1 eV. The transitions between bands are smeared by 0.1 eV, and their lifetimes, which would smooth peaks and dips, are left out.", "A reflectance is a flat surface's at normal incidence, and the colour is that of its mirror reflection in daylight. They and ε are means over polarisations. The film is free-standing and has that mean ε, and the sunlight is AM1.5G. The sphere is far smaller than the wavelength, and a value for a range is a mean over photon energy. The dip is the lowest clear local minimum from 390 to 750 nm, and its place is only rough.", "The lowest plasmon is taken as the first energy at which ε₁ rises through zero with an ε₂ under 2, or under 5 if that zero is sharp. The strongest peak of energy loss can lie far higher. Over 8 eV ε₁ often grazes zero, so the plasmon can be many eV wide, and another zero could have counted. Its energy hasn't been tested against measurement."], "values": {"unscreened_plasma_energy_of_free_electrons_eV": 6.34, "least_unscreened_plasma_energy_over_polarisations_eV": 2.99, "polarisation_of_plasmon_and_onset": "across c", "lowest_plasmon_eV": 11.27, "interband_onset_eV": null, "reflectance_percent": {"450 nm": 42, "550 nm": 53, "633 nm": 66, "650 nm": 68}, "permittivity_at_633_nm": {"ε1": -2.5, "ε2": 5.5}, "dip_in_reflectance": {"wavelength_nm": 490, "reflectance_percent": 35}, "interband_ε2": {"0.5 eV": 21, "0.75 eV": 15, "1 eV": 6.2, "1.25 eV": 3.6, "1.5 eV": 4.4, "2 eV": 5.0, "3 eV": 10, "5 eV": 7.1}, "plasmonic_quality_−ε1/ε2_at_633_nm": 0.46, "colour_CIELAB": {"L*": 78, "a*": 11, "b*": 14, "C*": 18}, "sunlight_absorbed_by_an_opaque_piece_percent": 37, "daylight_through_a_10_nm_film_percent": 53, "width_of_hyperbolic_range_eV": 0.82, "absorption_of_a_small_sphere_in_water_um2_per_um3": {"400 to 700 nm": 27, "700 to 1350 nm": 2.5}, "mean_interband_ε2_from_800_to_2500_nm": 8.9}, "structure": {"cell": {"a": 5.113, "c": 4.421}, "sites": [["Ca", "2e", 0, 0.5, 0.5], ["Sn", "1a", 0, 0, 0], ["Bi", "1c", 0.5, 0.5, 0]], "relaxed_in": "r²SCAN+rVV10", "starting_structure": "a calculated one from the Alexandria database"}, "ground_state": {"method": "r²SCAN+rVV10", "program": "dft", "energy_above_hull_meV_per_atom": 100, "magnetic_order": "none"}, "notes_on_the_results": {"notes": ["The free electrons' plasma energy is 6.34 eV (7.5 across c and 3.0 along c). The plasmon is given for light polarised across c, where the crystal conducts best. That polarisation's ε₁ first rises through zero at 2.52 eV, but with an ε₂ of 5.7 that is too damped to count as a plasmon. The lowest zero that is sharp, or has little loss, is the plasmon at 11.27 eV.", "Up to 8 eV, the mean ε₂ of the transitions between bands has a local peak of 10 at 3.0 eV. For light polarised across c, the ε₂ of the transitions between bands is already over 1 at 0.3 eV, the lowest energy that is looked at, so no onset is given. A clear window, in which it stays under 1 just above the plasmon, is looked for only where the plasmon lies under 5 eV.", "At 633 nm, by axis, ε is −9.1 + 3.5i across c and 11 + 9.6i along c. Depending on the polarisation, it reflects 81% across c and 37% along c, a contrast of 44 points.", "Between 0.5 and 5 eV, a small sphere of it in water absorbs with its most prominent peak at 2.28 eV, where its cross-section for each volume is 48 μm² per μm³ and ε is −3.6 + 3.6i for the polarisation that absorbs most. By 5 eV that cross-section has risen further, to 80. The sphere's plasmon needs ε₁ near −3.5 and a small ε₂.", "From 0.99 eV to 1.81 eV the crystal is hyperbolic: ε₁ is negative for one polarisation and positive for another, and in both larger in size than ε₂. The loss matters least at 1.36 eV, where ε is −28 + 5.8i across c and 12 + 2.9i along c. Its lower end is set by the positive ε₁, and just beyond it ε is 4.2 + 4.3i along c. Its upper end is set by the positive ε₁, and just beyond it ε is 11 + 11i along c. The next widest such range is from 1.86 to 2.17 eV."]}, "run_times": {"this_property": ["r²SCAN+rVV10 single point with independent-particle optics (4 atoms, 490 k-points, 245-point k-mesh for the optics, 68 bands, k·p interpolation between the k-points): 46 s on 4 vCPUs (Intel Xeon)."]}}